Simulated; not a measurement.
{"property": "adsorption energy", "adsorbate": "SiH2(NHtBu)2", "adsorbate_name": "bis(tert-butylamino)silane", "adsorbate_formula": "C8H22N2Si", "surface": "bare Cu(111)", "series": ["Adsorption of the disubstituted silanes, SiH2X2, on bare Cu(111), changing the group X", "Adsorption of SiH2(NHtBu)2 on the close-packed faces of bare metals, changing the metal", "Adsorption of SiH2(NHtBu)2 on the metals, nitrides and oxides that meet in selective deposition, changing the surface"], "definition": "The energy of the slab with one adsorbate, less those of the relaxed clean slab and the free adsorbate, so that a negative one means binding. It has no zero-point, thermal or spin–orbit term.", "method": "Plane-wave PAW DFT, with a dipole correction and Gaussian smearing of 0.2 eV, extrapolated to none. r²SCAN+rVV10 relaxed the slabs at a cutoff of 570 eV with a shifted 2×2 mesh, and their energies are single points with a shifted 3×3 mesh. rev-vdW-DF2 and vdW-DF2 each relaxed the lowest structure and its references again, with no search of its own (so a looser form may be lower in it) and with the slab scaled to its own lattice, at 510 eV (570 for vdW-DF2). The free adsorbate is in a box, at Γ with 0.01 eV of smearing, relaxed from a conformer that the learned potential OrbMol chose. The DFT code's cutoffs are the middle of a smooth edge, and its single points have its search for lower electronic states. The slab's runs have no spin.", "slab": "The slab was cut from the bulk crystal, with 4 atomic layers. The lowest 2 are held at the bulk's places. Its pattern was then repeated in a wider cell. Its cell has 108 Cu, and one adsorbate on one side, which is 0.67 per nm².", "search": "The learned potential PET-MAD with D3 and another learned potential proposed poses from 240 starts and 48 further moves. DFT took a few steps in 10 trials, and went on to relax 2. The search was for the whole molecule, and didn't look for its reactions, whose products may lie much lower. Starts were put in contact, so a barrier may lie between the gas and a structure here.", "known_errors": "Against 16 measured energies of NH₃ and small organic molecules on Cu, Ag, Au and Pt, r²SCAN+rVV10 failed our check. It missed them by 0.22 eV on average (31% of their mean), always binding too strongly, and changes between like cases by 0.22 eV (42%). The other methods' errors in the energies were 11% in rev-vdW-DF2, 34% in vdW-DF2 and 55% in RPBE (4 cases). None of those adsorbates had Si. Against the RPA on its own structures, on Cu, Ru, Mo and TiN, r²SCAN+rVV10 bound molecules more strongly by 0.42 eV on average (44%, in 38 cases), and atoms and radicals by 0.45 eV (12%, in 17). rev-vdW-DF2 did so by 21% and 13%. In 70 random cases, two searches that were at least as thorough as this one differed by over 0.05 eV in five (by up to 1.2 eV, or about 50%), and in a sixth only one of them found a minimum with the molecule whole. So a lower structure is missed in a few per cent or more. In 25 cases, 1.3 to 2 times the area moved the energy by 0.02 eV on average (1%), and 0.19 at most. On ten metallic faces two more held layers moved CO's and O's energies by 0.06 eV on average (2%), and by 0.13 at most.", "adsorption_energy_eV": {"r²SCAN+rVV10": -1.71, "rev-vdW-DF2": -1.23, "vdW-DF2": -0.69}, "agreement": "The 3 functionals agree on the sign. They span 1.02 eV, or 60% of r²SCAN+rVV10's value.", "log10_of_the_desorption_rate_per_s": {"about": "Only an estimate, which takes the binding energy for the barrier. Its prefactor of 1e16 per second is assumed, and could be off by two or three powers of ten. Each 0.1 eV of error in the energy is about another, and r²SCAN+rVV10 mostly binds too strongly, so the true rate is probably higher, and may lie outside the range. A reaction may come first.", "150 °C": {"r²SCAN+rVV10": -4, "range_over_the_functionals": [-4, 8]}, "300 °C": {"r²SCAN+rVV10": 1, "range_over_the_functionals": [1, 10]}}, "in_r²SCAN+rVV10": {"geometry": {"about": "A bond here is a distance within 0.4 Å of the sum of two covalent radii, or 0.3 Å with H.", "binding": "Its Si is bonded to 2 Cu of the surface; 2 of its H are each bonded to 1 Cu of the surface; 1 of its N is bonded to 1 Cu of the surface.", "bonds_to_the_surface": {"adsorbate Si (which had bonds to 2 H and 2 N) to surface Cu": {"ang": [2.35, 2.35], "bond_index_ICOBI": [0.22, 0.22]}, "adsorbate H (which had bonds to 1 Si) to surface Cu": {"ang": [1.62, 1.63], "bond_index_ICOBI": [0.11, 0.11]}, "adsorbate N (which had bonds to 1 C, 1 H and 1 Si) to surface Cu": {"ang": [2.22], "bond_index_ICOBI": [0.15]}}, "height_of_its_lowest_Si_over_the_outermost_Cu_ang": 1.99, "its_most_changed_bonds_free_and_adsorbed_ang": {"Si–H": [[1.489, 1.643], [1.484, 1.633]], "Si–N": [[1.712, 1.779], [1.72, 1.709]], "C–N": [[1.468, 1.498], [1.469, 1.477]]}, "angles_free_and_adsorbed_deg": {"at its bonded N": [[112.3, 116.2, 129.6], [107.5, 109.5, 126.3]]}, "largest_move_in_the_slab_but_for_H_ang": {"Cu": 0.18}, "shortest_distance_to_its_periodic_images_ang": 4.81}, "parts_of_the_energy_eV": {"straining_the_slab": 0.14, "straining_the_adsorbate": 1.23, "between_its_periodic_images_without_the_slab": -0.01, "joining_the_two_in_those_shapes": -3.07}, "rVV10's_term_within_the_whole_eV": -0.86, "bader_charges_e": {"net_on_the_adsorbate's_atoms": 0.0, "at_its_closest_bonds_before_and_after": {"adsorbate Si (which had bonds to 2 H and 2 N)": [3.03, 2.65], "adsorbate H (which had bonds to 1 Si)": [-0.72, -0.58], "adsorbate N (which had bonds to 1 C, 1 H and 1 Si)": [-1.55, -1.46], "surface Cu": [-0.03, -0.01]}}, "dipole_of_the_free_adsorbate_debye": 1.26, "work_function_clean_and_covered_eV": [4.94, 3.79], "d_band_centre_of_the_clean_site_from_the_fermi_level_eV": {"Cu": -2.6}, "other_relaxed_structures": [{"binding": "1 of its H is bonded to 1 Cu of the surface; 1 of its N is bonded to 1 Cu of the surface.", "closest_bonds": ["adsorbate H (which had bonds to 1 Si) to surface Cu, 1.73 Å", "adsorbate N (which had bonds to 1 C, 1 H and 1 Si) to surface Cu, 2.35 Å"], "energy_from_the_same_zero_eV": -1.37}], "structure": {"about": "In Å, from the slab's nearest atom, with z along the outward normal.", "cell_ang": [[13.081, 0.0, 0.0], [-6.541, 11.329, 0.0], [0.0, 0.0, 30.0]], "adsorbate": ["Si 0.18 1.28 1.96", "H 0.15 2.87 1.62", "H 0.08 -0.32 1.59", "C 4.15 1.71 3.17", "C 2.65 1.90 3.39", "C 2.30 3.38 3.35", "C 2.27 1.31 4.75", "N 1.91 1.15 2.32", "H 4.71 2.15 4.00", "H 4.41 0.65 3.09", "H 4.47 2.21 2.25", "H 1.25 3.55 3.58", "H 2.90 3.91 4.09", "H 2.52 3.81 2.37", "H 2.80 1.82 5.55", "H 2.53 0.25 4.80", "H 1.19 1.41 4.92", "H 2.18 0.17 2.40", "C -3.15 0.24 3.50", "C -1.74 0.45 4.04", "C -1.00 -0.88 4.08", "C -1.81 1.05 5.44", "N -1.02 1.41 3.17", "H -3.69 1.19 3.42", "H -3.12 -0.20 2.49", "H -3.72 -0.43 4.14", "H -1.03 -1.39 3.12", "H 0.04 -0.75 4.38", "H -1.48 -1.53 4.81", "H -2.31 2.03 5.42", "H -0.82 1.18 5.86", "H -2.39 0.40 6.10", "H -1.47 2.32 3.19"], "nearest_atoms_of_the_slab": ["Cu 0.00 0.00 0.00", "Cu -0.01 2.60 0.02", "Cu 2.27 1.31 0.13", "Cu 4.42 2.58 -0.05", "Cu 2.24 3.87 -0.05", "Cu 0.03 -2.51 -0.04", "Cu 0.02 5.11 -0.04", "Cu -4.35 0.04 -0.03", "Cu 2.24 -1.27 -0.06", "Cu -2.19 -1.25 -0.06", "Cu -2.20 3.85 -0.05", "Cu -2.20 1.30 -0.04", "Cu 4.42 0.01 -0.05", "Cu 6.58 1.30 -0.04", "Cu 4.40 5.09 -0.03", "Cu 6.58 3.82 -0.03", "Cu 2.21 6.35 -0.03", "Cu -4.34 -2.48 -0.03", "Cu -4.35 2.56 -0.03", "Cu -0.69 -1.21 -2.06", "Cu 1.49 2.55 -2.01", "Cu -0.69 3.82 -2.06", "Cu 1.49 0.06 -2.03"]}}, "as_the_other_functionals_relaxed_it": {"rev-vdW-DF2": {"lattice_longer_by_percent": 1.3, "bond_from_its_Si_to_Cu_ang": 2.39}, "vdW-DF2": {"lattice_longer_by_percent": 5.4, "binding": "Its H is near enough to the surface's Cu for a long or partial bond.", "distance_from_its_H_to_Cu_ang": 1.98}}, "orbital_levels_from_the_vacuum_eV": {"about": "An empty level within 1.2 eV of the vacuum is left out.", "r²SCAN+rVV10": {"free_adsorbate": {"highest_filled": -5.37}}}, "runs_below": "They are those on the slab with its adsorbate, and any that ran out of memory. The references' had like inputs, and are left out with their warnings. The first steps were stopped after six on purpose, which the DFT code can call a failure.", "run_times": ["relaxations with a learned potential, and not DFT (141 atoms): 38 s on one shared H100.", "search for poses with the learned potential PET-MAD-S 1.6.0 and D3 (141 atoms): 2,662 s on 16 vCPUs (AMD EPYC).", "r²SCAN+rVV10 first steps from several poses in the DFT code, 3 runs (141 atoms): 1,531 to 3,498 s each on 8 vCPUs (AMD EPYC).", "r²SCAN+rVV10 relaxation, 2 runs (141 atoms): 911 to 1,469 s each on 8 vCPUs (AMD EPYC).", "r²SCAN+rVV10 single point, 2 runs (141 atoms): 619 to 1,444 s each on 16 vCPUs (AMD EPYC).", "rev-vdW-DF2 relaxation (141 atoms): 775 s on 8 vCPUs (AMD EPYC).", "rev-vdW-DF2 single point (141 atoms): 149 s on 16 vCPUs (AMD EPYC).", "run in the DFT code that needed more memory: 204 s on 8 vCPUs (AMD EPYC).", "vdW-DF2 relaxation (141 atoms): 792 s on 16 vCPUs (AMD EPYC).", "vdW-DF2 single point (141 atoms): 141 s on 32 vCPUs (AMD EPYC)."]}